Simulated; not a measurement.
{"formula": "Gd2Mo3O12", "space_group": "P-42_1m", "property": "infrared spectrum", "method": {"name": "r²SCAN, from the harmonic vibrations at Γ and the Born charges, with those charges from Berry phases, and with the electronic permittivity in HSE06", "program": "dft", "known_error": "In our tests of r²SCAN on 200 measured infrared and Raman lines of 41 crystals, half of the frequencies were within 1.6% and nine in ten within 7%, soft ones worst, but no intensity was compared with a measurement; none of those tests was on a magnet."}, "notes": ["By symmetry, the optical modes are 14A1 + 11B1, seen in Raman spectra alone; 14B2 + 25E, seen in both Raman and infrared spectra; and 10A2, seen in neither.", "The magnetic order has less symmetry than the atoms, and the modes are averaged over its domains, so any splitting that it causes is left out.", "The lines are at their harmonic, transverse frequencies. Stability away from Γ wasn't calculated. Intensities are areas, averaged over directions and for a mole of the formula as it's written. A relative one has the largest as 100, and is null where symmetry forbids the line. Brackets give the direction of the field that is absorbed. Only the main shares of the kinetic energy are given. A line with no motion named may still stretch bonds.", "The remaining notes are on the crystal's structure and ground state.", "A real form can lie above another if it is made at high pressure or temperature. DFT can also misrank two forms, as r²SCAN puts rutile above anatase, and hcp Co above bcc.", "In a wide-gap oxide of Ti, V, Nb, Ta, Mo or W, the gap in r²SCAN is typically 0 to 15% below the measured edge of absorption, by our tests.", "r²SCAN can choose the wrong magnetic order, or give one to a crystal that really has none."], "caution": "Some of these results are doubtful; see the notes after them.", "structure": {"cell": {"a": 7.436, "c": 10.67}, "sites": [["Gd", "4e", 0.1874, 0.6874, 0.2616], ["Mo", "2a", 0, 0, 0], ["Mo", "4e", 0.2075, 0.7075, 0.6445], ["O", "4e", 0.1952, 0.6952, 0.4807], ["O", "4e", 0.3725, 0.8725, 0.6899], ["O", "8f", 0.0021, 0.2255, 0.7038], ["O", "8f", 0.0404, 0.8113, 0.0958]], "relaxed_in": "r²SCAN", "starting_structure": "a calculated one from the Materials Project"}, "values": {"infrared_active_lines": 39, "strongest_line_cm-1": 848, "its_intensity_km_per_mol": 4085, "total_intensity_km_per_mol": 14672, "highest_polar_longitudinal_frequency_cm-1": 1003, "lines": [{"frequency_cm-1": 36, "symmetry": "E (⊥ c)", "relative_intensity": 0, "raman_active": true, "kinetic_energy": "O 69%, Gd 18%", "motion": "turns MoO₄ groups"}, {"frequency_cm-1": 39, "symmetry": "A2", "relative_intensity": null, "raman_active": false, "kinetic_energy": "O 85%", "motion": "turns MoO₄ groups"}, {"frequency_cm-1": 52, "symmetry": "E (⊥ c)", "relative_intensity": 0, "raman_active": true, "kinetic_energy": "Gd 48%, Mo 29%, O 23%"}, {"frequency_cm-1": 57, "symmetry": "B1", "relative_intensity": null, "raman_active": true, "kinetic_energy": "Gd 55%, Mo 25%, O 20%"}, {"frequency_cm-1": 74, "symmetry": "A2", "relative_intensity": null, "raman_active": false, "kinetic_energy": "O 62%, Gd 37%", "motion": "turns MoO₄ groups"}, {"frequency_cm-1": 85, "symmetry": "B1", "relative_intensity": null, "raman_active": true, "kinetic_energy": "O 66%, Mo 31%", "motion": "shifts MoO₄ groups"}, {"frequency_cm-1": 89, "symmetry": "E (⊥ c)", "relative_intensity": 0, "raman_active": true, "kinetic_energy": "Mo 49%, O 49%", "motion": "shifts MoO₄ groups"}, {"frequency_cm-1": 92, "symmetry": "B2 (∥ c)", "relative_intensity": 0, "raman_active": true, "kinetic_energy": "O 67%, Mo 26%"}, {"frequency_cm-1": 94, "symmetry": "E (⊥ c)", "relative_intensity": 0, "raman_active": true, "kinetic_energy": "Mo 37%, O 35%, Gd 28%", "motion": "shifts MoO₄ groups"}, {"frequency_cm-1": 98, "symmetry": "A2", "relative_intensity": null, "raman_active": false, "kinetic_energy": "O 55%, Mo 43%", "motion": "shifts MoO₄ groups"}, {"frequency_cm-1": 98, "symmetry": "A1", "relative_intensity": null, "raman_active": true, "kinetic_energy": "Gd 57%, Mo 26%, O 17%"}, {"frequency_cm-1": 113, "symmetry": "E (⊥ c)", "relative_intensity": 0, "raman_active": true, "kinetic_energy": "O 54%, Mo 39%", "motion": "shifts MoO₄ groups"}, {"frequency_cm-1": 115, "symmetry": "B2 (∥ c)", "relative_intensity": 0, "raman_active": true, "kinetic_energy": "Gd 76%, O 20%"}, {"frequency_cm-1": 116, "symmetry": "B1", "relative_intensity": null, "raman_active": true, "kinetic_energy": "O 75%, Mo 19%", "motion": "turns MoO₄ groups"}, {"frequency_cm-1": 132, "symmetry": "E (⊥ c)", "relative_intensity": 1, "raman_active": true, "kinetic_energy": "O 63%, Gd 22%"}, {"frequency_cm-1": 134, "symmetry": "A1", "relative_intensity": null, "raman_active": true, "kinetic_energy": "Mo 49%, O 29%, Gd 21%", "motion": "shifts MoO₄ groups"}, {"frequency_cm-1": 140, "symmetry": "E (⊥ c)", "relative_intensity": 5, "raman_active": true, "kinetic_energy": "O 52%, Gd 30%, Mo 18%"}, {"frequency_cm-1": 144, "symmetry": "E (⊥ c)", "relative_intensity": 7, "raman_active": true, "kinetic_energy": "O 52%, Gd 24%, Mo 24%"}, {"frequency_cm-1": 145, "symmetry": "A1", "relative_intensity": null, "raman_active": true, "kinetic_energy": "Gd 58%, O 31%"}, {"frequency_cm-1": 157, "symmetry": "A2", "relative_intensity": null, "raman_active": false, "kinetic_energy": "O 80%", "motion": "turns MoO₄ groups"}, {"frequency_cm-1": 159, "symmetry": "B2 (∥ c)", "relative_intensity": 4, "raman_active": true, "kinetic_energy": "Mo 51%, O 30%, Gd 19%", "motion": "shifts MoO₄ groups"}, {"frequency_cm-1": 160, "symmetry": "E (⊥ c)", "relative_intensity": 0, "raman_active": true, "kinetic_energy": "O 70%, Gd 20%", "motion": "turns MoO₄ groups"}, {"frequency_cm-1": 160, "symmetry": "A1", "relative_intensity": null, "raman_active": true, "kinetic_energy": "O 36%, Gd 35%, Mo 29%"}, {"frequency_cm-1": 170, "symmetry": "B1", "relative_intensity": null, "raman_active": true, "kinetic_energy": "O 56%, Mo 32%"}, {"frequency_cm-1": 182, "symmetry": "E (⊥ c)", "relative_intensity": 3, "raman_active": true, "kinetic_energy": "O 56%, Gd 27%, Mo 17%"}, {"frequency_cm-1": 184, "symmetry": "B2 (∥ c)", "relative_intensity": 8, "raman_active": true, "kinetic_energy": "Mo 38%, Gd 35%, O 27%"}, {"frequency_cm-1": 189, "symmetry": "A1", "relative_intensity": null, "raman_active": true, "kinetic_energy": "O 81%", "motion": "turns MoO₄ groups"}, {"frequency_cm-1": 195, "symmetry": "A2", "relative_intensity": null, "raman_active": false, "kinetic_energy": "O 52%, Gd 33%", "motion": "stretches Gd–O"}, {"frequency_cm-1": 198, "symmetry": "B1", "relative_intensity": null, "raman_active": true, "kinetic_energy": "O 62%, Gd 22%, Mo 16%", "motion": "stretches Gd–O"}, {"frequency_cm-1": 198, "symmetry": "E (⊥ c)", "relative_intensity": 8, "raman_active": true, "kinetic_energy": "O 70%, Gd 23%", "motion": "turns MoO₄ groups"}, {"frequency_cm-1": 199, "symmetry": "B2 (∥ c)", "relative_intensity": 3, "raman_active": true, "kinetic_energy": "O 41%, Mo 39%, Gd 21%", "motion": "shifts MoO₄ groups"}, {"frequency_cm-1": 228, "symmetry": "E (⊥ c)", "relative_intensity": 2, "raman_active": true, "kinetic_energy": "O 83%", "motion": "turns MoO₄ groups"}, {"frequency_cm-1": 230, "symmetry": "A1", "relative_intensity": null, "raman_active": true, "kinetic_energy": "O 87%", "motion": "turns MoO₄ groups"}, {"frequency_cm-1": 277, "symmetry": "E (⊥ c)", "relative_intensity": 0, "raman_active": true, "kinetic_energy": "O 88%", "motion": "bends MoO₄ groups"}, {"frequency_cm-1": 279, "symmetry": "B1", "relative_intensity": null, "raman_active": true, "kinetic_energy": "O 85%", "motion": "bends MoO₄ groups"}, {"frequency_cm-1": 294, "symmetry": "E (⊥ c)", "relative_intensity": 1, "raman_active": true, "kinetic_energy": "O 87%", "motion": "bends MoO₄ groups"}, {"frequency_cm-1": 299, "symmetry": "A1", "relative_intensity": null, "raman_active": true, "kinetic_energy": "O 94%", "motion": "bends MoO₄ groups"}, {"frequency_cm-1": 300, "symmetry": "B1", "relative_intensity": null, "raman_active": true, "kinetic_energy": "O 87%", "motion": "bends MoO₄ groups"}, {"frequency_cm-1": 307, "symmetry": "A2", "relative_intensity": null, "raman_active": false, "kinetic_energy": "O 99%", "motion": "bends MoO₄ groups"}, {"frequency_cm-1": 311, "symmetry": "E (⊥ c)", "relative_intensity": 0, "raman_active": true, "kinetic_energy": "O 78%, Mo 22%", "motion": "bends MoO₄ groups"}, {"frequency_cm-1": 314, "symmetry": "B2 (∥ c)", "relative_intensity": 3, "raman_active": true, "kinetic_energy": "O 81%, Mo 19%", "motion": "bends MoO₄ groups"}, {"frequency_cm-1": 318, "symmetry": "A1", "relative_intensity": null, "raman_active": true, "kinetic_energy": "O 88%", "motion": "bends MoO₄ groups"}, {"frequency_cm-1": 326, "symmetry": "B2 (∥ c)", "relative_intensity": 0, "raman_active": true, "kinetic_energy": "O 91%", "motion": "bends MoO₄ groups"}, {"frequency_cm-1": 326, "symmetry": "B1", "relative_intensity": null, "raman_active": true, "kinetic_energy": "O 98%", "motion": "bends MoO₄ groups"}, {"frequency_cm-1": 327, "symmetry": "E (⊥ c)", "relative_intensity": 0, "raman_active": true, "kinetic_energy": "O 94%", "motion": "bends MoO₄ groups"}, {"frequency_cm-1": 330, "symmetry": "B2 (∥ c)", "relative_intensity": 0, "raman_active": true, "kinetic_energy": "O 96%", "motion": "bends MoO₄ groups"}, {"frequency_cm-1": 337, "symmetry": "A2", "relative_intensity": null, "raman_active": false, "kinetic_energy": "O 97%", "motion": "bends MoO₄ groups"}, {"frequency_cm-1": 349, "symmetry": "E (⊥ c)", "relative_intensity": 0, "raman_active": true, "kinetic_energy": "O 83%, Mo 15%", "motion": "bends MoO₄ groups"}, {"frequency_cm-1": 353, "symmetry": "A1", "relative_intensity": null, "raman_active": true, "kinetic_energy": "O 85%", "motion": "bends MoO₄ groups"}, {"frequency_cm-1": 355, "symmetry": "E (⊥ c)", "relative_intensity": 0, "raman_active": true, "kinetic_energy": "O 84%", "motion": "bends MoO₄ groups"}, {"frequency_cm-1": 358, "symmetry": "B2 (∥ c)", "relative_intensity": 4, "raman_active": true, "kinetic_energy": "O 94%", "motion": "bends MoO₄ groups"}, {"frequency_cm-1": 362, "symmetry": "A1", "relative_intensity": null, "raman_active": true, "kinetic_energy": "O 93%", "motion": "bends MoO₄ groups"}, {"frequency_cm-1": 364, "symmetry": "B2 (∥ c)", "relative_intensity": 0, "raman_active": true, "kinetic_energy": "O 85%", "motion": "bends MoO₄ groups"}, {"frequency_cm-1": 372, "symmetry": "B1", "relative_intensity": null, "raman_active": true, "kinetic_energy": "O 94%", "motion": "bends MoO₄ groups"}, {"frequency_cm-1": 377, "symmetry": "A2", "relative_intensity": null, "raman_active": false, "kinetic_energy": "O 91%", "motion": "bends MoO₄ groups"}, {"frequency_cm-1": 398, "symmetry": "E (⊥ c)", "relative_intensity": 10, "raman_active": true, "kinetic_energy": "O 87%", "motion": "bends MoO₄ groups"}, {"frequency_cm-1": 746, "symmetry": "E (⊥ c)", "relative_intensity": 32, "raman_active": true, "kinetic_energy": "O 78%, Mo 22%", "motion": "stretches Mo–O antisymmetrically"}, {"frequency_cm-1": 807, "symmetry": "A1", "relative_intensity": null, "raman_active": true, "kinetic_energy": "O 81%, Mo 19%", "motion": "stretches Mo–O antisymmetrically"}, {"frequency_cm-1": 808, "symmetry": "B1", "relative_intensity": null, "raman_active": true, "kinetic_energy": "O 79%, Mo 21%", "motion": "stretches Mo–O antisymmetrically"}, {"frequency_cm-1": 815, "symmetry": "B2 (∥ c)", "relative_intensity": 14, "raman_active": true, "kinetic_energy": "O 81%, Mo 19%", "motion": "stretches Mo–O antisymmetrically"}, {"frequency_cm-1": 822, "symmetry": "E (⊥ c)", "relative_intensity": 78, "raman_active": true, "kinetic_energy": "O 79%, Mo 21%", "motion": "stretches Mo–O antisymmetrically"}, {"frequency_cm-1": 842, "symmetry": "E (⊥ c)", "relative_intensity": 34, "raman_active": true, "kinetic_energy": "O 79%, Mo 21%", "motion": "stretches Mo–O antisymmetrically"}, {"frequency_cm-1": 848, "symmetry": "E (⊥ c)", "relative_intensity": 2, "raman_active": true, "kinetic_energy": "O 79%, Mo 21%", "motion": "stretches Mo–O antisymmetrically"}, {"frequency_cm-1": 848, "symmetry": "B2 (∥ c)", "relative_intensity": 100, "raman_active": true, "kinetic_energy": "O 80%, Mo 20%", "motion": "stretches Mo–O antisymmetrically"}, {"frequency_cm-1": 854, "symmetry": "B1", "relative_intensity": null, "raman_active": true, "kinetic_energy": "O 78%, Mo 22%", "motion": "stretches Mo–O antisymmetrically"}, {"frequency_cm-1": 856, "symmetry": "A2", "relative_intensity": null, "raman_active": false, "kinetic_energy": "O 78%, Mo 22%", "motion": "stretches Mo–O antisymmetrically"}, {"frequency_cm-1": 857, "symmetry": "A1", "relative_intensity": null, "raman_active": true, "kinetic_energy": "O 79%, Mo 21%", "motion": "stretches Mo–O antisymmetrically"}, {"frequency_cm-1": 928, "symmetry": "E (⊥ c)", "relative_intensity": 22, "raman_active": true, "kinetic_energy": "O 85%, Mo 15%", "motion": "stretches Mo–O antisymmetrically"}, {"frequency_cm-1": 956, "symmetry": "B2 (∥ c)", "relative_intensity": 0, "raman_active": true, "kinetic_energy": "O 99%", "motion": "stretches Mo–O symmetrically"}, {"frequency_cm-1": 959, "symmetry": "E (⊥ c)", "relative_intensity": 11, "raman_active": true, "kinetic_energy": "O 98%", "motion": "stretches Mo–O"}, {"frequency_cm-1": 960, "symmetry": "A2", "relative_intensity": null, "raman_active": false, "kinetic_energy": "O 100%", "motion": "stretches Mo–O symmetrically"}, {"frequency_cm-1": 962, "symmetry": "A1", "relative_intensity": null, "raman_active": true, "kinetic_energy": "O 99%", "motion": "stretches Mo–O symmetrically"}, {"frequency_cm-1": 974, "symmetry": "A1", "relative_intensity": null, "raman_active": true, "kinetic_energy": "O 100%", "motion": "stretches Mo–O symmetrically"}, {"frequency_cm-1": 991, "symmetry": "B2 (∥ c)", "relative_intensity": 1, "raman_active": true, "kinetic_energy": "O 84%, Mo 16%", "motion": "stretches Mo–O antisymmetrically"}]}, "ground_state": {"method": "r²SCAN", "program": "dft", "energy_above_hull_meV_per_atom": 10, "magnetic_order": "antiferromagnetic", "kind_of_order_is_decided_in_this_method": false}, "notes_on_the_results": {"notes": ["The field's k-mesh was a little too coarse. So HSE06's response is corrected by half of the change that PBEsol+U shows from that mesh to a converged one, since HSE06's electronic permittivity changed by about that share in our tests. Uncorrected, the mean electronic permittivity is 3.11. In our tests HSE06's electronic permittivity was 5% below the measured one in MnO, and 7 to 25% below PBEsol+U's in four oxides.", "The Born charges, as means over directions and each element's atoms, are 5.02 for Gd, 4.01 for Mo and −1.84 for O.", "The remaining notes are on the crystal's structure and ground state.", "The crystal lies 10 meV per atom above another structure of this formula, a measured one (COD 4002087) in space group C2/c.", "The magnetic order is undecided, since the lowest states are too close to rank with confidence."]}, "run_times": {"this_property": ["r²SCAN finite-difference Γ-point phonons with their ground state (34 atoms, 3×3×3 k-mesh, spin-polarised): 76 min on 16 vCPUs (AMD EPYC).", "r²SCAN single point with Berry-phase polarisation, 52 runs (34 atoms, 3×3×3 k-mesh, spin-polarised): 2.6 to 4.9 min each on 16 vCPUs, summing to 3.1 h.", "HSE06 single point (34 atoms, 4 k-points, spin-polarised): 5.1 min on 16 vCPUs (Intel Xeon).", "HSE06 DFPT permittivity and Born charges with their ground state (34 atoms, 4 k-points, spin-polarised): 27 min on 32 vCPUs (AMD EPYC).", "PBEsol+U single point, 2 runs (34 atoms, spin-polarised): 31 s (3×3×3 k-mesh) and 85 s (64 k-points) on 16 vCPUs (AMD EPYC).", "PBEsol+U single point with band energies, 2 runs (34 atoms, 64 k-points, spin-polarised): 2.3 min (bands at 40 k-points) and 2.8 min (bands at 53 k-points) on 16 vCPUs (AMD EPYC).", "PBEsol+U DFPT permittivity and Born charges with their ground state, 2 runs (34 atoms, spin-polarised): 2.9 min (4 k-points) and 8.6 min (3×3×3 k-mesh, 4×4×4 k-mesh for the field's response in a reduced basis) on 16 vCPUs (AMD EPYC).", "Together these used 91 vCPU-hours."]}}